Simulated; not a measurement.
{"series": "dissociative adsorption, as the face changes (reaction: SbH₃(g) → SbH₂* + H*; crystal: InP; cover of the other sites: none)", "what_changes": "the face", "about": "These values are gathered from the members' own records, and the series may have further members that aren't given here. A pair of members is compared in the methods that have both. The methods disagree on it if two put it in opposite orders, each by more than any stated margin, and it's otherwise too close to tell if one is within that margin. Signs are counted likewise. A percentage is null where the mean size is within the margin. Agreement between methods doesn't show that they're right.", "quantities": [{"quantity": "the barrier from the lowest earlier minimum on the surface to the saddle, in eV", "methods_and_checks": ["Plane-wave PAW DFT on slabs in VASP 6.6.1, with no zero-point terms. A learned potential proposed the structures, r²SCAN+rVV10 converged them, and any other method is a single point on those. This sort of step missed our check against measurements. Against 3 measured activation energies of hydrides' and HCl's sticking on Si(001) and Ge(001), with zero-point terms added and the lowest of our mechanisms for each, r²SCAN+rVV10 was off by 0.33 eV on average (98% of their mean size), and too low in each. On the same structures the error was 0.26 eV (77%) in HSE06-D3(BJ), 0.21 eV (62%) in rev-vdW-DF2, 0.19 eV (57%) in RPBE. An apparent activation energy of sticking is only a rough measure of the saddle's energy from the gas. These checks, and any counts of repeated searches, are from calculations in our DFT code, another code. On our DFT code's structures for 81 cases, VASP's barriers and energies differed from that code's by a mean 0.016 eV in r²SCAN+rVV10 (1.4% of their mean size), by 0.009 eV or less in HSE06-D3(BJ) and RPBE (under 1%), and by 0.031 eV in rev-vdW-DF2 (3%). In the 38 quickest of 64 cases that were repeated whole, r²SCAN+rVV10's values differed by a median 0.013 eV (1%). But three of those searches ended with another path or site, and had values up to fourfold, or 1.5 eV, apart. RPBE has no dispersion term, so can put a state that dispersion binds, as it does a large adsorbed molecule, far too high. The methods' agreement is therefore also counted without it."], "members": [{"member": "(001)-2×4 with mixed dimers, at the two atoms of one dimer (bare In and bare P)", "r²SCAN+rVV10": 0.74, "HSE06-D3(BJ)": 0.85, "rev-vdW-DF2": 0.71, "RPBE": 0.57}, {"member": "(110), at two bonded surface atoms (bare In and bare P)", "r²SCAN+rVV10": 0.97, "HSE06-D3(BJ)": 1.02, "rev-vdW-DF2": 0.91, "RPBE": 0.91}], "agreement": {"margin": 0.03, "all methods but RPBE": {"on_each_member's_sign": {"agree": 2, "disagree": 0}, "on_each_pair's_order": {"agree": 1, "disagree": 0}}, "all methods": {"on_each_member's_sign": {"agree": 2, "disagree": 0}, "on_each_pair's_order": {"agree": 1, "disagree": 0}}, "HSE06-D3(BJ) against r²SCAN+rVV10": {"on_each_member's_sign": {"agree": 2, "disagree": 0}, "on_each_pair's_order": {"agree": 1, "disagree": 0}, "mean_difference": 0.08, "mean_absolute_difference_as_percent_of_the_mean_size": 9.4, "mean_absolute_difference_in_changes_between_members_as_percent_of_their_mean_size": 26.1}, "rev-vdW-DF2 against r²SCAN+rVV10": {"on_each_member's_sign": {"agree": 2, "disagree": 0}, "on_each_pair's_order": {"agree": 1, "disagree": 0}, "mean_difference": -0.045, "mean_absolute_difference_as_percent_of_the_mean_size": 5.3, "mean_absolute_difference_in_changes_between_members_as_percent_of_their_mean_size": 13.0}, "RPBE against r²SCAN+rVV10": {"on_each_member's_sign": {"agree": 2, "disagree": 0}, "on_each_pair's_order": {"agree": 1, "disagree": 0}, "mean_difference": -0.115, "mean_absolute_difference_as_percent_of_the_mean_size": 13.5, "mean_absolute_difference_in_changes_between_members_as_percent_of_their_mean_size": 47.8}}}, {"quantity": "the largest rise on the whole way from the reactants to the products, any desorption included, in eV", "methods_and_checks": ["Plane-wave PAW DFT on slabs in VASP 6.6.1, with no zero-point terms. A learned potential proposed the structures, r²SCAN+rVV10 converged them, and any other method is a single point on those. This sort of step missed our check against measurements. Against 3 measured activation energies of hydrides' and HCl's sticking on Si(001) and Ge(001), with zero-point terms added and the lowest of our mechanisms for each, r²SCAN+rVV10 was off by 0.33 eV on average (98% of their mean size), and too low in each. On the same structures the error was 0.26 eV (77%) in HSE06-D3(BJ), 0.21 eV (62%) in rev-vdW-DF2, 0.19 eV (57%) in RPBE. An apparent activation energy of sticking is only a rough measure of the saddle's energy from the gas. These checks, and any counts of repeated searches, are from calculations in our DFT code, another code. On our DFT code's structures for 81 cases, VASP's barriers and energies differed from that code's by a mean 0.016 eV in r²SCAN+rVV10 (1.4% of their mean size), by 0.009 eV or less in HSE06-D3(BJ) and RPBE (under 1%), and by 0.031 eV in rev-vdW-DF2 (3%). In the 38 quickest of 64 cases that were repeated whole, r²SCAN+rVV10's values differed by a median 0.013 eV (1%). But three of those searches ended with another path or site, and had values up to fourfold, or 1.5 eV, apart. RPBE has no dispersion term, so can put a state that dispersion binds, as it does a large adsorbed molecule, far too high. The methods' agreement is therefore also counted without it."], "members": [{"member": "(001)-2×4 with mixed dimers, at the two atoms of one dimer (bare In and bare P)", "r²SCAN+rVV10": 0.74, "HSE06-D3(BJ)": 0.85, "rev-vdW-DF2": 0.71, "RPBE": 0.57}, {"member": "(110), at two bonded surface atoms (bare In and bare P)", "r²SCAN+rVV10": 0.97, "HSE06-D3(BJ)": 1.02, "rev-vdW-DF2": 0.91, "RPBE": 0.91}], "agreement": {"margin": 0.03, "all methods but RPBE": {"on_each_member's_sign": {"agree": 2, "disagree": 0}, "on_each_pair's_order": {"agree": 1, "disagree": 0}}, "all methods": {"on_each_member's_sign": {"agree": 2, "disagree": 0}, "on_each_pair's_order": {"agree": 1, "disagree": 0}}, "HSE06-D3(BJ) against r²SCAN+rVV10": {"on_each_member's_sign": {"agree": 2, "disagree": 0}, "on_each_pair's_order": {"agree": 1, "disagree": 0}, "mean_difference": 0.08, "mean_absolute_difference_as_percent_of_the_mean_size": 9.4, "mean_absolute_difference_in_changes_between_members_as_percent_of_their_mean_size": 26.1}, "rev-vdW-DF2 against r²SCAN+rVV10": {"on_each_member's_sign": {"agree": 2, "disagree": 0}, "on_each_pair's_order": {"agree": 1, "disagree": 0}, "mean_difference": -0.045, "mean_absolute_difference_as_percent_of_the_mean_size": 5.3, "mean_absolute_difference_in_changes_between_members_as_percent_of_their_mean_size": 13.0}, "RPBE against r²SCAN+rVV10": {"on_each_member's_sign": {"agree": 2, "disagree": 0}, "on_each_pair's_order": {"agree": 1, "disagree": 0}, "mean_difference": -0.115, "mean_absolute_difference_as_percent_of_the_mean_size": 13.5, "mean_absolute_difference_in_changes_between_members_as_percent_of_their_mean_size": 47.8}}}, {"quantity": "the saddle's energy from the gas, in eV", "methods_and_checks": ["Plane-wave PAW DFT on slabs in VASP 6.6.1, with no zero-point terms. A learned potential proposed the structures, r²SCAN+rVV10 converged them, and any other method is a single point on those. This sort of step missed our check against measurements. Against 3 measured activation energies of hydrides' and HCl's sticking on Si(001) and Ge(001), with zero-point terms added and the lowest of our mechanisms for each, r²SCAN+rVV10 was off by 0.33 eV on average (98% of their mean size), and too low in each. On the same structures the error was 0.26 eV (77%) in HSE06-D3(BJ), 0.21 eV (62%) in rev-vdW-DF2, 0.19 eV (57%) in RPBE. An apparent activation energy of sticking is only a rough measure of the saddle's energy from the gas. These checks, and any counts of repeated searches, are from calculations in our DFT code, another code. On our DFT code's structures for 81 cases, VASP's barriers and energies differed from that code's by a mean 0.016 eV in r²SCAN+rVV10 (1.4% of their mean size), by 0.009 eV or less in HSE06-D3(BJ) and RPBE (under 1%), and by 0.031 eV in rev-vdW-DF2 (3%). In the 38 quickest of 64 cases that were repeated whole, r²SCAN+rVV10's values differed by a median 0.013 eV (1%). But three of those searches ended with another path or site, and had values up to fourfold, or 1.5 eV, apart. RPBE has no dispersion term, so can put a state that dispersion binds, as it does a large adsorbed molecule, far too high. The methods' agreement is therefore also counted without it."], "members": [{"member": "(001)-2×4 with mixed dimers, at the two atoms of one dimer (bare In and bare P)", "r²SCAN+rVV10": 0.2, "HSE06-D3(BJ)": 0.14, "rev-vdW-DF2": 0.23, "RPBE": 0.56}, {"member": "(110), at two bonded surface atoms (bare In and bare P)", "r²SCAN+rVV10": 0.3, "HSE06-D3(BJ)": 0.15, "rev-vdW-DF2": 0.33, "RPBE": 0.84}], "agreement": {"margin": 0.03, "all methods but RPBE": {"on_each_member's_sign": {"agree": 2, "disagree": 0}, "on_each_pair's_order": {"agree": 0, "disagree": 0, "too_close_to_tell": 1}}, "all methods": {"on_each_member's_sign": {"agree": 2, "disagree": 0}, "on_each_pair's_order": {"agree": 0, "disagree": 0, "too_close_to_tell": 1}}, "HSE06-D3(BJ) against r²SCAN+rVV10": {"on_each_member's_sign": {"agree": 2, "disagree": 0}, "on_each_pair's_order": {"agree": 0, "disagree": 0, "too_close_to_tell": 1}, "mean_difference": -0.105, "mean_absolute_difference_as_percent_of_the_mean_size": 42.0, "mean_absolute_difference_in_changes_between_members_as_percent_of_their_mean_size": 90.0}, "rev-vdW-DF2 against r²SCAN+rVV10": {"on_each_member's_sign": {"agree": 2, "disagree": 0}, "on_each_pair's_order": {"agree": 1, "disagree": 0}, "mean_difference": 0.03, "mean_absolute_difference_as_percent_of_the_mean_size": 12.0, "mean_absolute_difference_in_changes_between_members_as_percent_of_their_mean_size": 0.0}, "RPBE against r²SCAN+rVV10": {"on_each_member's_sign": {"agree": 2, "disagree": 0}, "on_each_pair's_order": {"agree": 1, "disagree": 0}, "mean_difference": 0.45, "mean_absolute_difference_as_percent_of_the_mean_size": 180.0, "mean_absolute_difference_in_changes_between_members_as_percent_of_their_mean_size": 180.0}}}, {"quantity": "the adsorption energy, in eV", "methods_and_checks": ["Plane-wave PAW DFT on slabs in VASP 6.6.1, with no zero-point terms. A learned potential proposed the structures, r²SCAN+rVV10 converged them, and any other method is a single point on those. This sort of step missed our check against measurements. Against 3 measured activation energies of hydrides' and HCl's sticking on Si(001) and Ge(001), with zero-point terms added and the lowest of our mechanisms for each, r²SCAN+rVV10 was off by 0.33 eV on average (98% of their mean size), and too low in each. On the same structures the error was 0.26 eV (77%) in HSE06-D3(BJ), 0.21 eV (62%) in rev-vdW-DF2, 0.19 eV (57%) in RPBE. An apparent activation energy of sticking is only a rough measure of the saddle's energy from the gas. These checks, and any counts of repeated searches, are from calculations in our DFT code, another code. On our DFT code's structures for 81 cases, VASP's barriers and energies differed from that code's by a mean 0.016 eV in r²SCAN+rVV10 (1.4% of their mean size), by 0.009 eV or less in HSE06-D3(BJ) and RPBE (under 1%), and by 0.031 eV in rev-vdW-DF2 (3%). In the 38 quickest of 64 cases that were repeated whole, r²SCAN+rVV10's values differed by a median 0.013 eV (1%). But three of those searches ended with another path or site, and had values up to fourfold, or 1.5 eV, apart. RPBE has no dispersion term, so can put a state that dispersion binds, as it does a large adsorbed molecule, far too high. The methods' agreement is therefore also counted without it."], "members": [{"member": "(001)-2×4 with mixed dimers, at the two atoms of one dimer (bare In and bare P)", "r²SCAN+rVV10": -0.54, "HSE06-D3(BJ)": -0.72, "rev-vdW-DF2": -0.48, "RPBE": -0.02}, {"member": "(110), at two bonded surface atoms (bare In and bare P)", "r²SCAN+rVV10": -0.66, "HSE06-D3(BJ)": -0.86, "rev-vdW-DF2": -0.58, "RPBE": -0.07}], "agreement": {"margin": 0.03, "all methods but RPBE": {"on_each_member's_sign": {"agree": 2, "disagree": 0}, "on_each_pair's_order": {"agree": 1, "disagree": 0}}, "all methods": {"on_each_member's_sign": {"agree": 1, "disagree": 0, "too_close_to_tell": 1}, "on_each_pair's_order": {"agree": 1, "disagree": 0}}, "HSE06-D3(BJ) against r²SCAN+rVV10": {"on_each_member's_sign": {"agree": 2, "disagree": 0}, "on_each_pair's_order": {"agree": 1, "disagree": 0}, "mean_difference": -0.19, "mean_absolute_difference_as_percent_of_the_mean_size": 31.7, "mean_absolute_difference_in_changes_between_members_as_percent_of_their_mean_size": 16.7}, "rev-vdW-DF2 against r²SCAN+rVV10": {"on_each_member's_sign": {"agree": 2, "disagree": 0}, "on_each_pair's_order": {"agree": 1, "disagree": 0}, "mean_difference": 0.07, "mean_absolute_difference_as_percent_of_the_mean_size": 11.7, "mean_absolute_difference_in_changes_between_members_as_percent_of_their_mean_size": 16.7}, "RPBE against r²SCAN+rVV10": {"on_each_member's_sign": {"agree": 1, "disagree": 0, "too_close_to_tell": 1}, "on_each_pair's_order": {"agree": 1, "disagree": 0}, "mean_difference": 0.555, "mean_absolute_difference_as_percent_of_the_mean_size": 92.5, "mean_absolute_difference_in_changes_between_members_as_percent_of_their_mean_size": 58.3}}}, {"quantity": "the reaction energy, in eV", "methods_and_checks": ["Plane-wave PAW DFT on slabs in VASP 6.6.1, with no zero-point terms. A learned potential proposed the structures, r²SCAN+rVV10 converged them, and any other method is a single point on those. This sort of step missed our check against measurements. Against 3 measured activation energies of hydrides' and HCl's sticking on Si(001) and Ge(001), with zero-point terms added and the lowest of our mechanisms for each, r²SCAN+rVV10 was off by 0.33 eV on average (98% of their mean size), and too low in each. On the same structures the error was 0.26 eV (77%) in HSE06-D3(BJ), 0.21 eV (62%) in rev-vdW-DF2, 0.19 eV (57%) in RPBE. An apparent activation energy of sticking is only a rough measure of the saddle's energy from the gas. These checks, and any counts of repeated searches, are from calculations in our DFT code, another code. On our DFT code's structures for 81 cases, VASP's barriers and energies differed from that code's by a mean 0.016 eV in r²SCAN+rVV10 (1.4% of their mean size), by 0.009 eV or less in HSE06-D3(BJ) and RPBE (under 1%), and by 0.031 eV in rev-vdW-DF2 (3%). In the 38 quickest of 64 cases that were repeated whole, r²SCAN+rVV10's values differed by a median 0.013 eV (1%). But three of those searches ended with another path or site, and had values up to fourfold, or 1.5 eV, apart. RPBE has no dispersion term, so can put a state that dispersion binds, as it does a large adsorbed molecule, far too high. The methods' agreement is therefore also counted without it."], "members": [{"member": "(001)-2×4 with mixed dimers, at the two atoms of one dimer (bare In and bare P)", "r²SCAN+rVV10": -1.26, "HSE06-D3(BJ)": -1.4, "rev-vdW-DF2": -1.13, "RPBE": -0.88}, {"member": "(110), at two bonded surface atoms (bare In and bare P)", "r²SCAN+rVV10": -1.29, "HSE06-D3(BJ)": -1.53, "rev-vdW-DF2": -1.21, "RPBE": -0.7}], "agreement": {"margin": 0.03, "all methods but RPBE": {"on_each_member's_sign": {"agree": 2, "disagree": 0}, "on_each_pair's_order": {"agree": 0, "disagree": 0, "too_close_to_tell": 1}}, "all methods": {"on_each_member's_sign": {"agree": 2, "disagree": 0}, "on_each_pair's_order": {"agree": 0, "disagree": 1}}, "HSE06-D3(BJ) against r²SCAN+rVV10": {"on_each_member's_sign": {"agree": 2, "disagree": 0}, "on_each_pair's_order": {"agree": 0, "disagree": 0, "too_close_to_tell": 1}, "mean_difference": -0.19, "mean_absolute_difference_as_percent_of_the_mean_size": 14.9, "mean_absolute_difference_in_changes_between_members_as_percent_of_their_mean_size": 333.3}, "rev-vdW-DF2 against r²SCAN+rVV10": {"on_each_member's_sign": {"agree": 2, "disagree": 0}, "on_each_pair's_order": {"agree": 0, "disagree": 0, "too_close_to_tell": 1}, "mean_difference": 0.105, "mean_absolute_difference_as_percent_of_the_mean_size": 8.2, "mean_absolute_difference_in_changes_between_members_as_percent_of_their_mean_size": 166.7}, "RPBE against r²SCAN+rVV10": {"on_each_member's_sign": {"agree": 2, "disagree": 0}, "on_each_pair's_order": {"agree": 0, "disagree": 0, "too_close_to_tell": 1}, "mean_difference": 0.485, "mean_absolute_difference_as_percent_of_the_mean_size": 38.0, "mean_absolute_difference_in_changes_between_members_as_percent_of_their_mean_size": 700.0}}}]}